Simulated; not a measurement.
{"material": "amorphous Al₀.₆P₀.₄O₁.₁₆N₀.₅ on 4H-SiC", "family": "amorphous insulators on GaN and silicon carbide", "design": {"channel": "4H-SiC", "host": "Al", "guest": "P", "share": 0.4, "nitrogen": 0.3}, "what": "one periodic stack of amorphous Al₀.₆P₀.₄O₁.₁₆N₀.₅ and 4H-SiC(0001), with two interfaces", "formula": "Al27C120H24N25O60P18Si120", "method": "Quenched from the melt with the learned potential PET-MAD, and partly relaxed in r²SCAN with the channel's inner planes held. The barriers use this stack's line-up, HSE06 edges for the channel, and dielectric-dependent PBE0 edges for the vibrating glass. The channel is two mirrored halves, whose backs are capped with hydrogen and face each other across a gap.", "check_against_measurements": {"summary": "Barriers for holes were compared with 18 photoemission values from three groups, mostly of simple oxides on GaN. A change of insulator within one group's values was 0.63 eV off, against 1.03 eV for predicting no change, but among the metal oxides alone it was hardly better than predicting no change. Barriers for electrons failed the same check (1.6 eV off, no better than no change), and oxynitrides, the interface's own dipole and the other properties are unchecked.", "properties": {"barrier for holes": {"bar": "missed, with an error in a change of 0.63 eV, where 0.5 was allowed and predicting no change gives 1.03", "least_change_taken_as_resolved": "0.65 eV"}}, "failed": {"barrier for electrons": "an error in a change of 1.63 eV, against a bar of 0.50 and 1.60 for predicting no change"}}, "known_limit": "Against 12 measured cases on GaN and SiC, ten of this method's conduction edges were within about 0.8 eV, as often high as low. MgO's was about 3 eV too low, and that of an oxide of Al and Ti 1.5 eV too high. So a change in the barrier for electrons between insulators was no better than predicting none.", "caveats": ["By our own rule, a cell is partly crystallised if its cations' strongest Bragg peak is over half a perfect crystal's. Glassy ones have 0.15 to 0.4 of it, and some lie between.", "The hybrid's gaps of these glasses can miss those of real films by about 2 eV either way. Silica's is 9.9 eV against a measured 8.9 (Afanas'ev and Stesmans, 2000), and MgO's barriers on GaN are 2.3 eV for holes and 0.1 for electrons, against a measured 1.2 and 2.8 (Supardan and colleagues, 2019)."], "against_photoemission": "This very pair wasn't compared. In the check's Al₂O₃ on 4H-SiC, the insulator's conduction edge over the channel's valence edge is 0.82 eV below one group's measured value, and the barrier for holes is 0.71 eV above one group's measured value. Nitrogen moves the valence edge, and this design may miss by another amount.", "quench_ps": 13.8, "partly_crystallised": false, "strongest_bragg_peak_of_the_cations": 0.244, "barriers_ev": {"electrons": 1.765, "holes": 1.845}, "r2scan_gap_at_one_k_point_ev": 0.001, "largest_force_left_ev_angstrom": 0.091, "structure_from_learned_potential": {"lattice_angstrom": [[9.228, 5.328, 0.0], [-9.228, 5.328, 0.0], [0.0, 0.0, 47.052]], "sites_fractional": [["Si", 0.999, 0.501, 0.5818], ["Si", 0.1642, 0.8311, 0.5816], ["Si", 0.0061, 0.0044, 0.5824], ["Si", 0.167, 0.3359, 0.5819], ["Si", 0.3305, 0.6708, 0.5823], ["Si", 0.3339, 0.1727, 0.5838], ["Si", 0.5041, 0.5051, 0.5825], ["Si", 0.6668, 0.8344, 0.5849], ["Si", 0.5038, 0.0117, 0.5856], ["Si", 0.669, 0.34, 0.5816], ["Si", 0.8329, 0.669, 0.5824], ["Si", 0.8271, 0.1644, 0.5834], ["C", 0.1656, 0.6665, 0.5676], ["C", 0.3328, 0.0032, 0.5709], ["C", 0.1682, 0.1699, 0.5685], ["C", 0.3351, 0.505, 0.5694], ["C", 0.5006, 0.8389, 0.5712], ["C", 0.4993, 0.3356, 0.5692], ["C", 0.6676, 0.6698, 0.5686], ["C", 0.8347, 0.0013, 0.5705], ["C", 0.6676, 0.1711, 0.5686], ["C", 0.836, 0.5051, 0.5682], ["C", 0.9999, 0.8355, 0.5687], ["C", 0.9965, 0.3317, 0.5699], ["Si", 0.1664, 0.6665, 0.5283], ["Si", 0.3338, 0.001, 0.5299], ["Si", 0.167, 0.1669, 0.5289], ["Si", 0.3341, 0.5013, 0.5291], ["Si", 0.5003, 0.8346, 0.5301], ["Si", 0.4995, 0.3335, 0.5292], ["Si", 0.6666, 0.6672, 0.529], ["Si", 0.8333, 0.9999, 0.5297], ["Si", 0.6667, 0.167, 0.5291], ["Si", 0.8339, 0.5011, 0.5287], ["Si", 0.9996, 0.8335, 0.5288], ["Si", 0.9986, 0.3325, 0.5293], ["C", 0.1667, 0.5, 0.5156], ["C", 0.3333, 0.8333, 0.5156], ["C", 0.1667, 1.0, 0.5156], ["C", 0.3333, 0.3333, 0.5156], ["C", 0.5, 0.6667, 0.5156], ["C", 0.5, 0.1667, 0.5156], ["C", 0.6667, 0.5, 0.5156], ["C", 0.8333, 0.8333, 0.5156], ["C", 0.6667, 1.0, 0.5156], ["C", 0.8333, 0.3333, 0.5156], ["C", 0.0, 0.6667, 0.5156], ["C", 0.0, 0.1667, 0.5156], ["Si", 0.1667, 0.5, 0.4754], ["Si", 0.3333, 0.8333, 0.4754], ["Si", 0.1667, 1.0, 0.4754], ["Si", 0.3333, 0.3333, 0.4754], ["Si", 0.5, 0.6667, 0.4754], ["Si", 0.5, 0.1667, 0.4754], ["Si", 0.6667, 0.5, 0.4754], ["Si", 0.8333, 0.8333, 0.4754], ["Si", 0.6667, 1.0, 0.4754], ["Si", 0.8333, 0.3333, 0.4754], ["Si", 0.0, 0.6667, 0.4754], ["Si", 0.0, 0.1667, 0.4754], ["C", 0.1667, 0.6667, 0.462], ["C", 0.3333, 0.0, 0.462], ["C", 0.1667, 0.1667, 0.462], ["C", 0.3333, 0.5, 0.462], ["C", 0.5, 0.8333, 0.462], ["C", 0.5, 0.3333, 0.462], ["C", 0.6667, 0.6667, 0.462], ["C", 0.8333, 0.0, 0.462], ["C", 0.6667, 0.1667, 0.462], ["C", 0.8333, 0.5, 0.462], ["C", 0.0, 0.8333, 0.462], ["C", 0.0, 0.3333, 0.462], ["Si", 0.1667, 0.6667, 0.4219], ["Si", 0.3333, 0.0, 0.4219], ["Si", 0.1667, 0.1667, 0.4219], ["Si", 0.3333, 0.5, 0.4219], ["Si", 0.5, 0.8333, 0.4219], ["Si", 0.5, 0.3333, 0.4219], ["Si", 0.6667, 0.6667, 0.4219], ["Si", 0.8333, 0.0, 0.4219], ["Si", 0.6667, 0.1667, 0.4219], ["Si", 0.8333, 0.5, 0.4219], ["Si", 0.0, 0.8333, 0.4219], ["Si", 0.0, 0.3333, 0.4219], ["C", 1.0, 0.5, 0.4086], ["C", 0.1667, 0.8333, 0.4086], ["C", 0.0, 0.0, 0.4086], ["C", 0.1667, 0.3333, 0.4086], ["C", 0.3333, 0.6667, 0.4086], ["C", 0.3333, 0.1667, 0.4086], ["C", 0.5, 0.5, 0.4086], ["C", 0.6667, 0.8333, 0.4086], ["C", 0.5, 1.0, 0.4086], ["C", 0.6667, 0.3333, 0.4086], ["C", 0.8333, 0.6667, 0.4086], ["C", 0.8333, 0.1667, 0.4086], ["Si", 1.0, 0.5, 0.3684], ["Si", 0.1667, 0.8333, 0.3684], ["Si", 0.0, 0.0, 0.3684], ["Si", 0.1667, 0.3333, 0.3684], ["Si", 0.3333, 0.6667, 0.3684], ["Si", 0.3333, 0.1667, 0.3684], ["Si", 0.5, 0.5, 0.3684], ["Si", 0.6667, 0.8333, 0.3684], ["Si", 0.5, 1.0, 0.3684], ["Si", 0.6667, 0.3333, 0.3684], ["Si", 0.8333, 0.6667, 0.3684], ["Si", 0.8333, 0.1667, 0.3684], ["C", 0.1667, 0.6667, 0.355], ["C", 0.3333, 0.0, 0.355], ["C", 0.1667, 0.1667, 0.355], ["C", 0.3333, 0.5, 0.355], ["C", 0.5, 0.8333, 0.355], ["C", 0.5, 0.3333, 0.355], ["C", 0.6667, 0.6667, 0.355], ["C", 0.8333, 0.0, 0.355], ["C", 0.6667, 0.1667, 0.355], ["C", 0.8333, 0.5, 0.355], ["C", 0.0, 0.8333, 0.355], ["C", 0.0, 0.3333, 0.355], ["H", 0.1667, 0.6667, 0.3322], ["H", 0.3333, 0.0, 0.3322], ["H", 0.1667, 0.1667, 0.3322], ["H", 0.3333, 0.5, 0.3322], ["H", 0.5, 0.8333, 0.3322], ["H", 0.5, 0.3333, 0.3322], ["H", 0.6667, 0.6667, 0.3322], ["H", 0.8333, 0.0, 0.3322], ["H", 0.6667, 0.1667, 0.3322], ["H", 0.8333, 0.5, 0.3322], ["H", 0.0, 0.8333, 0.3322], ["H", 0.0, 0.3333, 0.3322], ["Si", 0.0007, 0.5044, 0.0013], ["Si", 0.166, 0.8392, 0.0012], ["Si", 0.99, 0.9978, 0.9973], ["Si", 0.165, 0.3371, 0.9993], ["Si", 0.3358, 0.6722, 0.0003], ["Si", 0.3359, 0.1706, 0.0002], ["Si", 0.4953, 0.4977, 0.9996], ["Si", 0.6597, 0.8403, 0.9984], ["Si", 0.4955, 0.0012, 0.0015], ["Si", 0.6651, 0.3334, 0.0004], ["Si", 0.8301, 0.6655, 0.9974], ["Si", 0.8325, 0.1712, 0.0003], ["C", 0.1674, 0.6709, 0.0135], ["C", 0.3311, 0.0031, 0.0149], ["C", 0.1631, 0.1665, 0.0114], ["C", 0.3317, 0.5031, 0.0132], ["C", 0.4978, 0.8363, 0.0147], ["C", 0.4994, 0.3353, 0.0147], ["C", 0.6646, 0.6705, 0.011], ["C", 0.8292, 0.0018, 0.0131], ["C", 0.664, 0.1666, 0.0137], ["C", 0.8327, 0.502, 0.0134], ["C", 0.9953, 0.8337, 0.0126], ["C", 0.9997, 0.3375, 0.0143], ["Si", 0.167, 0.6673, 0.0536], ["Si", 0.333, 0.0007, 0.0541], ["Si", 0.1656, 0.1662, 0.0524], ["Si", 0.3331, 0.5004, 0.0532], ["Si", 0.5001, 0.8338, 0.0539], ["Si", 0.4998, 0.3335, 0.0538], ["Si", 0.6669, 0.6677, 0.0522], ["Si", 0.8326, 0.9999, 0.053], ["Si", 0.6662, 0.1665, 0.0535], ["Si", 0.8331, 0.5006, 0.0533], ["Si", 0.9986, 0.8335, 0.0528], ["Si", 1.0, 0.334, 0.0537], ["C", 0.1667, 0.5, 0.0668], ["C", 0.3333, 0.8333, 0.0668], ["C", 0.1667, 1.0, 0.0668], ["C", 0.3333, 0.3333, 0.0668], ["C", 0.5, 0.6667, 0.0668], ["C", 0.5, 0.1667, 0.0668], ["C", 0.6667, 0.5, 0.0668], ["C", 0.8333, 0.8333, 0.0668], ["C", 0.6667, 1.0, 0.0668], ["C", 0.8333, 0.3333, 0.0668], ["C", 0.0, 0.6667, 0.0668], ["C", 0.0, 0.1667, 0.0668], ["Si", 0.1667, 0.5, 0.107], ["Si", 0.3333, 0.8333, 0.107], ["Si", 0.1667, 1.0, 0.107], ["Si", 0.3333, 0.3333, 0.107], ["Si", 0.5, 0.6667, 0.107], ["Si", 0.5, 0.1667, 0.107], ["Si", 0.6667, 0.5, 0.107], ["Si", 0.8333, 0.8333, 0.107], ["Si", 0.6667, 1.0, 0.107], ["Si", 0.8333, 0.3333, 0.107], ["Si", 0.0, 0.6667, 0.107], ["Si", 0.0, 0.1667, 0.107], ["C", 0.1667, 0.6667, 0.1204], ["C", 0.3333, 0.0, 0.1204], ["C", 0.1667, 0.1667, 0.1204], ["C", 0.3333, 0.5, 0.1204], ["C", 0.5, 0.8333, 0.1204], ["C", 0.5, 0.3333, 0.1204], ["C", 0.6667, 0.6667, 0.1204], ["C", 0.8333, 0.0, 0.1204], ["C", 0.6667, 0.1667, 0.1204], ["C", 0.8333, 0.5, 0.1204], ["C", 0.0, 0.8333, 0.1204], ["C", 0.0, 0.3333, 0.1204], ["Si", 0.1667, 0.6667, 0.1605], ["Si", 0.3333, 0.0, 0.1605], ["Si", 0.1667, 0.1667, 0.1605], ["Si", 0.3333, 0.5, 0.1605], ["Si", 0.5, 0.8333, 0.1605], ["Si", 0.5, 0.3333, 0.1605], ["Si", 0.6667, 0.6667, 0.1605], ["Si", 0.8333, 0.0, 0.1605], ["Si", 0.6667, 0.1667, 0.1605], ["Si", 0.8333, 0.5, 0.1605], ["Si", 0.0, 0.8333, 0.1605], ["Si", 0.0, 0.3333, 0.1605], ["C", 1.0, 0.5, 0.1738], ["C", 0.1667, 0.8333, 0.1738], ["C", 0.0, 0.0, 0.1738], ["C", 0.1667, 0.3333, 0.1738], ["C", 0.3333, 0.6667, 0.1738], ["C", 0.3333, 0.1667, 0.1738], ["C", 0.5, 0.5, 0.1738], ["C", 0.6667, 0.8333, 0.1738], ["C", 0.5, 1.0, 0.1738], ["C", 0.6667, 0.3333, 0.1738], ["C", 0.8333, 0.6667, 0.1738], ["C", 0.8333, 0.1667, 0.1738], ["Si", 1.0, 0.5, 0.214], ["Si", 0.1667, 0.8333, 0.214], ["Si", 0.0, 0.0, 0.214], ["Si", 0.1667, 0.3333, 0.214], ["Si", 0.3333, 0.6667, 0.214], ["Si", 0.3333, 0.1667, 0.214], ["Si", 0.5, 0.5, 0.214], ["Si", 0.6667, 0.8333, 0.214], ["Si", 0.5, 1.0, 0.214], ["Si", 0.6667, 0.3333, 0.214], ["Si", 0.8333, 0.6667, 0.214], ["Si", 0.8333, 0.1667, 0.214], ["C", 0.1667, 0.6667, 0.2275], ["C", 0.3333, 0.0, 0.2275], ["C", 0.1667, 0.1667, 0.2275], ["C", 0.3333, 0.5, 0.2275], ["C", 0.5, 0.8333, 0.2275], ["C", 0.5, 0.3333, 0.2275], ["C", 0.6667, 0.6667, 0.2275], ["C", 0.8333, 0.0, 0.2275], ["C", 0.6667, 0.1667, 0.2275], ["C", 0.8333, 0.5, 0.2275], ["C", 0.0, 0.8333, 0.2275], ["C", 0.0, 0.3333, 0.2275], ["H", 0.1667, 0.6667, 0.2502], ["H", 0.3333, 0.0, 0.2502], ["H", 0.1667, 0.1667, 0.2502], ["H", 0.3333, 0.5, 0.2502], ["H", 0.5, 0.8333, 0.2502], ["H", 0.5, 0.3333, 0.2502], ["H", 0.6667, 0.6667, 0.2502], ["H", 0.8333, 0.0, 0.2502], ["H", 0.6667, 0.1667, 0.2502], ["H", 0.8333, 0.5, 0.2502], ["H", 0.0, 0.8333, 0.2502], ["H", 0.0, 0.3333, 0.2502], ["O", 0.3112, 0.5045, 0.6621], ["P", 0.5395, 0.6228, 0.7837], ["O", 0.0068, 0.533, 0.7194], ["N", 0.8729, 0.9583, 0.7733], ["Al", 0.3724, 0.7874, 0.8015], ["N", 0.9382, 0.3409, 0.8195], ["O", 0.5739, 0.2896, 0.8801], ["O", 0.8547, 0.6548, 0.8491], ["O", 0.1792, 0.3382, 0.6157], ["O", 0.2034, 0.9311, 0.7517], ["O", 0.7231, 0.5028, 0.7202], ["Al", 0.8226, 0.3876, 0.7943], ["O", 0.6603, 0.3321, 0.9666], ["P", 0.8662, 0.8113, 0.7807], ["Al", 0.7065, 0.8699, 0.668], ["O", 0.2492, 0.7416, 0.7722], ["P", 0.4789, 0.2, 0.8568], ["Al", 0.7022, 0.1347, 0.7446], ["N", 0.0222, 0.4868, 0.8612], ["O", 0.3864, 0.824, 0.8376], ["O", 0.4083, 0.7826, 0.7294], ["Al", 0.334, 0.395, 0.6361], ["Al", 0.9963, 0.8316, 0.6346], ["P", 0.5598, 0.7988, 0.7312], ["O", 0.2174, 0.4165, 0.8395], ["O", 0.4573, 0.9628, 0.7841], ["P", 0.1505, 0.6609, 0.6294], ["N", 0.7182, 0.6915, 0.7998], ["P", 0.4424, 0.1808, 0.7185], ["O", 0.7323, 0.246, 0.6572], ["O", 0.6511, 0.9476, 0.7455], ["O", 0.2926, 0.6686, 0.6174], ["O", 0.3716, 0.2537, 0.8462], ["N", 0.1773, 0.8524, 0.9644], ["P", 0.325, 0.0011, 0.9533], ["Al", 0.0265, 0.679, 0.9478], ["N", 0.8518, 0.6584, 0.9618], ["O", 0.7731, 0.7615, 0.92], ["N", 0.5173, 0.5178, 0.6195], ["P", 0.2564, 0.3904, 0.6861], ["O", 0.0313, 0.0444, 0.724], ["Al", 0.1232, 0.9391, 0.7175], ["O", 0.4914, 0.7202, 0.7977], ["N", 0.638, 0.8613, 0.9619], ["N", 0.14, 0.7991, 0.6178], ["O", 0.1703, 0.586, 0.8116], ["P", 0.2886, 0.8853, 0.8482], ["O", 0.8057, 0.1482, 0.6187], ["O", 0.8653, 0.7344, 0.7536], ["O", 0.7317, 0.4633, 0.8129], ["Al", 0.8047, 0.9141, 0.9399], ["O", 0.6777, 0.683, 0.6629], ["O", 0.4819, 0.4697, 0.9661], ["P", 0.1019, 0.4608, 0.8331], ["Al", 0.3939, 0.4159, 0.8317], ["N", 0.8223, 0.6774, 0.6198], ["Al", 0.9006, 0.6076, 0.737], ["N", 0.5604, 0.6549, 0.7492], ["O", 0.6869, 0.3655, 0.6151], ["O", 0.65, 0.49, 0.9233], ["N", 0.2271, 0.242, 0.6687], ["O", 0.5441, 0.2583, 0.6936], ["O", 0.848, 0.1949, 0.9665], ["P", 0.6651, 0.6674, 0.6303], ["N", 0.6693, 0.8147, 0.6207], ["N", 0.455, 0.8382, 0.9169], ["O", 0.8682, 0.1827, 0.8668], ["Al", 0.352, 0.9024, 0.8976], ["O", 0.3582, 0.6966, 0.9656], ["O", 0.8856, 0.0001, 0.6733], ["O", 0.1363, 0.1709, 0.7694], ["Al", 0.0043, 0.3647, 0.728], ["P", 0.7271, 0.5885, 0.8281], ["Al", 0.1861, 0.9654, 0.7888], ["Al", 0.5463, 0.4911, 0.7254], ["O", 0.933, 0.5313, 0.7712], ["N", 0.9751, 0.3275, 0.9137], ["N", 0.446, 0.2986, 0.74], ["O", 0.0351, 0.0007, 0.6173], ["O", 0.6211, 0.7935, 0.7028], ["N", 0.4651, 0.9778, 0.9648], ["P", 0.6622, 0.099, 0.6392], ["Al", 0.0284, 0.6277, 0.6879], ["O", 0.3298, 0.1928, 0.6187], ["N", 0.097, 0.329, 0.6993], ["N", 0.3911, 0.0304, 0.8664], ["N", 0.0072, 0.5108, 0.619], ["O", 0.5809, 0.5413, 0.8424], ["P", 0.7924, 0.6318, 0.9283], ["Al", 0.3595, 0.8964, 0.7502], ["O", 0.6372, 0.9877, 0.6622], ["O", 0.4981, 0.0813, 0.7339], ["O", 0.3151, 0.0051, 0.9214], ["O", 0.2974, 0.0694, 0.7055], ["Al", 0.0325, 0.1405, 0.6878], ["N", 0.1854, 0.7875, 0.8733], ["P", 0.8597, 0.339, 0.852], ["O", 0.6893, 0.2286, 0.7768], ["Al", 0.9998, 0.3438, 0.9513], ["O", 0.3848, 0.4559, 0.7073], ["O", 0.3472, 0.1448, 0.7897], ["O", 0.9532, 0.9803, 0.9636], ["Al", 0.7348, 0.3656, 0.6963], ["O", 0.8358, 0.0346, 0.91], ["O", 0.0163, 0.5148, 0.9653], ["Al", 0.829, 0.4173, 0.6381], ["P", 0.8966, 0.1854, 0.8987], ["O", 0.7957, 0.2755, 0.7196], ["O", 0.1219, 0.4298, 0.7573], ["O", 0.152, 0.3473, 0.9655], ["Al", 0.9951, 0.6472, 0.875], ["O", 0.0153, 0.7562, 0.7093], ["N", 0.4313, 0.4542, 0.7919], ["O", 0.159, 0.6686, 0.6619], ["O", 0.1008, 0.9332, 0.6641], ["Al", 0.115, 0.5646, 0.7739], ["Al", 0.5328, 0.358, 0.9485], ["Al", 0.1915, 0.0956, 0.6442], ["O", 0.2253, 0.9087, 0.821], ["N", 0.935, 0.6399, 0.9126], ["Al", 0.5129, 0.1399, 0.7945], ["O", 0.8593, 0.504, 0.6716], ["Al", 0.3337, 0.2816, 0.7705], ["P", 0.4828, 0.8409, 0.9488], ["N", 0.359, 0.1601, 0.964], ["P", 0.9856, 0.0855, 0.7546], ["O", 0.9138, 0.1751, 0.7465], ["O", 0.0003, 0.8467, 0.7985], ["O", 0.5599, 0.1942, 0.8292], ["N", 0.524, 0.045, 0.6205]]}, "structure_after_r2scan": {"lattice_angstrom": [[9.228, 5.328, 0.0], [-9.228, 5.328, 0.0], [0.0, 0.0, 47.052]], "sites_fractional": [["Si", 0.9989, 0.4991, 0.582], ["Si", 0.1654, 0.8322, 0.5817], ["Si", 0.0066, 0.0055, 0.5809], ["Si", 0.1717, 0.3335, 0.5825], ["Si", 0.3289, 0.6691, 0.5818], ["Si", 0.3354, 0.1653, 0.5817], ["Si", 0.5035, 0.5047, 0.5819], ["Si", 0.668, 0.8333, 0.5813], ["Si", 0.5043, 0.0068, 0.5844], ["Si", 0.6701, 0.3382, 0.5824], ["Si", 0.8346, 0.6709, 0.582], ["Si", 0.8274, 0.1609, 0.5831], ["C", 0.1643, 0.6657, 0.5679], ["C", 0.3345, 0.9978, 0.5693], ["C", 0.1702, 0.1695, 0.5678], ["C", 0.3344, 0.504, 0.5694], ["C", 0.4989, 0.835, 0.57], ["C", 0.5015, 0.3355, 0.5695], ["C", 0.6682, 0.6671, 0.5675], ["C", 0.8359, 0.0015, 0.5691], ["C", 0.6686, 0.1701, 0.5688], ["C", 0.8361, 0.5042, 0.5687], ["C", 0.0014, 0.836, 0.5685], ["C", 0.999, 0.3299, 0.5709], ["Si", 0.166, 0.6665, 0.5284], ["Si", 0.3339, 0.9993, 0.5292], ["Si", 0.1673, 0.1672, 0.5285], ["Si", 0.3336, 0.5009, 0.529], ["Si", 0.4994, 0.8335, 0.5293], ["Si", 0.5004, 0.3337, 0.5292], ["Si", 0.6669, 0.6663, 0.5283], ["Si", 0.8339, 0.0005, 0.5289], ["Si", 0.6668, 0.1671, 0.5291], ["Si", 0.8339, 0.5011, 0.5288], ["Si", 0.0002, 0.8335, 0.5286], ["Si", 0.9992, 0.332, 0.5296], ["C", 0.1667, 0.5, 0.5156], ["C", 0.3333, 0.8333, 0.5156], ["C", 0.1667, 1.0, 0.5156], ["C", 0.3333, 0.3333, 0.5156], ["C", 0.5, 0.6667, 0.5156], ["C", 0.5, 0.1667, 0.5156], ["C", 0.6667, 0.5, 0.5156], ["C", 0.8333, 0.8333, 0.5156], ["C", 0.6667, 1.0, 0.5156], ["C", 0.8333, 0.3333, 0.5156], ["C", 0.0, 0.6667, 0.5156], ["C", 0.0, 0.1667, 0.5156], ["Si", 0.1667, 0.5, 0.4754], ["Si", 0.3333, 0.8333, 0.4754], ["Si", 0.1667, 1.0, 0.4754], ["Si", 0.3333, 0.3333, 0.4754], ["Si", 0.5, 0.6667, 0.4754], ["Si", 0.5, 0.1667, 0.4754], ["Si", 0.6667, 0.5, 0.4754], ["Si", 0.8333, 0.8333, 0.4754], ["Si", 0.6667, 1.0, 0.4754], ["Si", 0.8333, 0.3333, 0.4754], ["Si", 0.0, 0.6667, 0.4754], ["Si", 0.0, 0.1667, 0.4754], ["C", 0.1667, 0.6667, 0.462], ["C", 0.3333, 0.0, 0.462], ["C", 0.1667, 0.1667, 0.462], ["C", 0.3333, 0.5, 0.462], ["C", 0.5, 0.8333, 0.462], ["C", 0.5, 0.3333, 0.462], ["C", 0.6667, 0.6667, 0.462], ["C", 0.8333, 0.0, 0.462], ["C", 0.6667, 0.1667, 0.462], ["C", 0.8333, 0.5, 0.462], ["C", 0.0, 0.8333, 0.462], ["C", 0.0, 0.3333, 0.462], ["Si", 0.1667, 0.6667, 0.4219], ["Si", 0.3333, 0.0, 0.4219], ["Si", 0.1667, 0.1667, 0.4219], ["Si", 0.3333, 0.5, 0.4219], ["Si", 0.5, 0.8333, 0.4219], ["Si", 0.5, 0.3333, 0.4219], ["Si", 0.6667, 0.6667, 0.4219], ["Si", 0.8333, 0.0, 0.4219], ["Si", 0.6667, 0.1667, 0.4219], ["Si", 0.8333, 0.5, 0.4219], ["Si", 0.0, 0.8333, 0.4219], ["Si", 0.0, 0.3333, 0.4219], ["C", 1.0, 0.5, 0.4086], ["C", 0.1667, 0.8333, 0.4086], ["C", 0.0, 0.0, 0.4086], ["C", 0.1667, 0.3333, 0.4086], ["C", 0.3333, 0.6667, 0.4086], ["C", 0.3333, 0.1667, 0.4086], ["C", 0.5, 0.5, 0.4086], ["C", 0.6667, 0.8333, 0.4086], ["C", 0.5, 1.0, 0.4086], ["C", 0.6667, 0.3333, 0.4086], ["C", 0.8333, 0.6667, 0.4086], ["C", 0.8333, 0.1667, 0.4086], ["Si", 1.0, 0.5, 0.3684], ["Si", 0.1667, 0.8333, 0.3684], ["Si", 0.0, 0.0, 0.3684], ["Si", 0.1667, 0.3333, 0.3684], ["Si", 0.3333, 0.6667, 0.3684], ["Si", 0.3333, 0.1667, 0.3684], ["Si", 0.5, 0.5, 0.3684], ["Si", 0.6667, 0.8333, 0.3684], ["Si", 0.5, 1.0, 0.3684], ["Si", 0.6667, 0.3333, 0.3684], ["Si", 0.8333, 0.6667, 0.3684], ["Si", 0.8333, 0.1667, 0.3684], ["C", 0.1667, 0.6667, 0.355], ["C", 0.3333, 0.0, 0.355], ["C", 0.1667, 0.1667, 0.355], ["C", 0.3333, 0.5, 0.355], ["C", 0.5, 0.8333, 0.355], ["C", 0.5, 0.3333, 0.355], ["C", 0.6667, 0.6667, 0.355], ["C", 0.8333, 0.0, 0.355], ["C", 0.6667, 0.1667, 0.355], ["C", 0.8333, 0.5, 0.355], ["C", 0.0, 0.8333, 0.355], ["C", 0.0, 0.3333, 0.355], ["H", 0.1667, 0.6667, 0.3322], ["H", 0.3333, 0.0, 0.3322], ["H", 0.1667, 0.1667, 0.3322], ["H", 0.3333, 0.5, 0.3322], ["H", 0.5, 0.8333, 0.3322], ["H", 0.5, 0.3333, 0.3322], ["H", 0.6667, 0.6667, 0.3322], ["H", 0.8333, 0.0, 0.3322], ["H", 0.6667, 0.1667, 0.3322], ["H", 0.8333, 0.5, 0.3322], ["H", 0.0, 0.8333, 0.3322], ["H", 0.0, 0.3333, 0.3322], ["Si", 0.0017, 0.5005, 0.0017], ["Si", 0.1665, 0.8355, 0.0012], ["Si", 0.9904, 0.9937, 0.9979], ["Si", 0.1664, 0.3334, 0.9994], ["Si", 0.336, 0.6674, 0.0011], ["Si", 0.3362, 0.1662, 0.9998], ["Si", 0.4961, 0.4939, 0.9995], ["Si", 0.6612, 0.8356, 0.9994], ["Si", 0.4972, 0.9977, 0.0016], ["Si", 0.6665, 0.3303, 0.0007], ["Si", 0.8308, 0.6616, 0.9979], ["Si", 0.833, 0.1678, 0.0005], ["C", 0.1677, 0.6676, 0.0136], ["C", 0.3318, 0.9996, 0.0147], ["C", 0.1636, 0.1626, 0.0112], ["C", 0.3325, 0.499, 0.0133], ["C", 0.4983, 0.8328, 0.0149], ["C", 0.4995, 0.3313, 0.0145], ["C", 0.6648, 0.6659, 0.0113], ["C", 0.8299, 0.9989, 0.0134], ["C", 0.6647, 0.1634, 0.0138], ["C", 0.8334, 0.4982, 0.0136], ["C", 0.9959, 0.8299, 0.0127], ["C", 0.0002, 0.3339, 0.0144], ["Si", 0.1671, 0.667, 0.0537], ["Si", 0.3332, 0.0004, 0.054], ["Si", 0.166, 0.1657, 0.0524], ["Si", 0.3334, 0.4998, 0.0533], ["Si", 0.5004, 0.8335, 0.0541], ["Si", 0.4998, 0.3329, 0.0537], ["Si", 0.667, 0.6669, 0.0524], ["Si", 0.8329, 0.9998, 0.0532], ["Si", 0.6664, 0.166, 0.0536], ["Si", 0.8334, 0.5002, 0.0534], ["Si", 0.9989, 0.8329, 0.053], ["Si", 0.0003, 0.3337, 0.0538], ["C", 0.1667, 0.5, 0.0668], ["C", 0.3333, 0.8333, 0.0668], ["C", 0.1667, 1.0, 0.0668], ["C", 0.3333, 0.3333, 0.0668], ["C", 0.5, 0.6667, 0.0668], ["C", 0.5, 0.1667, 0.0668], ["C", 0.6667, 0.5, 0.0668], ["C", 0.8333, 0.8333, 0.0668], ["C", 0.6667, 1.0, 0.0668], ["C", 0.8333, 0.3333, 0.0668], ["C", 0.0, 0.6667, 0.0668], ["C", 0.0, 0.1667, 0.0668], ["Si", 0.1667, 0.5, 0.107], ["Si", 0.3333, 0.8333, 0.107], ["Si", 0.1667, 1.0, 0.107], ["Si", 0.3333, 0.3333, 0.107], ["Si", 0.5, 0.6667, 0.107], ["Si", 0.5, 0.1667, 0.107], ["Si", 0.6667, 0.5, 0.107], ["Si", 0.8333, 0.8333, 0.107], ["Si", 0.6667, 1.0, 0.107], ["Si", 0.8333, 0.3333, 0.107], ["Si", 0.0, 0.6667, 0.107], ["Si", 0.0, 0.1667, 0.107], ["C", 0.1667, 0.6667, 0.1204], ["C", 0.3333, 0.0, 0.1204], ["C", 0.1667, 0.1667, 0.1204], ["C", 0.3333, 0.5, 0.1204], ["C", 0.5, 0.8333, 0.1204], ["C", 0.5, 0.3333, 0.1204], ["C", 0.6667, 0.6667, 0.1204], ["C", 0.8333, 0.0, 0.1204], ["C", 0.6667, 0.1667, 0.1204], ["C", 0.8333, 0.5, 0.1204], ["C", 0.0, 0.8333, 0.1204], ["C", 0.0, 0.3333, 0.1204], ["Si", 0.1667, 0.6667, 0.1605], ["Si", 0.3333, 0.0, 0.1605], ["Si", 0.1667, 0.1667, 0.1605], ["Si", 0.3333, 0.5, 0.1605], ["Si", 0.5, 0.8333, 0.1605], ["Si", 0.5, 0.3333, 0.1605], ["Si", 0.6667, 0.6667, 0.1605], ["Si", 0.8333, 0.0, 0.1605], ["Si", 0.6667, 0.1667, 0.1605], ["Si", 0.8333, 0.5, 0.1605], ["Si", 0.0, 0.8333, 0.1605], ["Si", 0.0, 0.3333, 0.1605], ["C", 1.0, 0.5, 0.1738], ["C", 0.1667, 0.8333, 0.1738], ["C", 0.0, 0.0, 0.1738], ["C", 0.1667, 0.3333, 0.1738], ["C", 0.3333, 0.6667, 0.1738], ["C", 0.3333, 0.1667, 0.1738], ["C", 0.5, 0.5, 0.1738], ["C", 0.6667, 0.8333, 0.1738], ["C", 0.5, 1.0, 0.1738], ["C", 0.6667, 0.3333, 0.1738], ["C", 0.8333, 0.6667, 0.1738], ["C", 0.8333, 0.1667, 0.1738], ["Si", 1.0, 0.5, 0.214], ["Si", 0.1667, 0.8333, 0.214], ["Si", 0.0, 0.0, 0.214], ["Si", 0.1667, 0.3333, 0.214], ["Si", 0.3333, 0.6667, 0.214], ["Si", 0.3333, 0.1667, 0.214], ["Si", 0.5, 0.5, 0.214], ["Si", 0.6667, 0.8333, 0.214], ["Si", 0.5, 1.0, 0.214], ["Si", 0.6667, 0.3333, 0.214], ["Si", 0.8333, 0.6667, 0.214], ["Si", 0.8333, 0.1667, 0.214], ["C", 0.1667, 0.6667, 0.2275], ["C", 0.3333, 0.0, 0.2275], ["C", 0.1667, 0.1667, 0.2275], ["C", 0.3333, 0.5, 0.2275], ["C", 0.5, 0.8333, 0.2275], ["C", 0.5, 0.3333, 0.2275], ["C", 0.6667, 0.6667, 0.2275], ["C", 0.8333, 0.0, 0.2275], ["C", 0.6667, 0.1667, 0.2275], ["C", 0.8333, 0.5, 0.2275], ["C", 0.0, 0.8333, 0.2275], ["C", 0.0, 0.3333, 0.2275], ["H", 0.1667, 0.6667, 0.2502], ["H", 0.3333, 0.0, 0.2502], ["H", 0.1667, 0.1667, 0.2502], ["H", 0.3333, 0.5, 0.2502], ["H", 0.5, 0.8333, 0.2502], ["H", 0.5, 0.3333, 0.2502], ["H", 0.6667, 0.6667, 0.2502], ["H", 0.8333, 0.0, 0.2502], ["H", 0.6667, 0.1667, 0.2502], ["H", 0.8333, 0.5, 0.2502], ["H", 0.0, 0.8333, 0.2502], ["H", 0.0, 0.3333, 0.2502], ["O", 0.2919, 0.4966, 0.6702], ["P", 0.5458, 0.5769, 0.7876], ["O", 0.0228, 0.4806, 0.7193], ["N", 0.8675, 0.897, 0.7743], ["Al", 0.3711, 0.7306, 0.805], ["N", 0.9499, 0.2974, 0.8216], ["O", 0.5807, 0.2464, 0.8822], ["O", 0.8619, 0.6127, 0.8509], ["O", 0.197, 0.3316, 0.6167], ["O", 0.2127, 0.8807, 0.7575], ["O", 0.7313, 0.4518, 0.7226], ["Al", 0.8348, 0.3399, 0.7963], ["O", 0.663, 0.3276, 0.9668], ["P", 0.8718, 0.758, 0.7837], ["Al", 0.6972, 0.8559, 0.677], ["O", 0.2604, 0.6869, 0.7738], ["P", 0.4883, 0.1599, 0.8585], ["Al", 0.715, 0.0916, 0.7471], ["N", 0.0338, 0.456, 0.8617], ["O", 0.3788, 0.7652, 0.8414], ["O", 0.4167, 0.7394, 0.7323], ["Al", 0.3466, 0.4351, 0.6394], ["Al", 0.0043, 0.8502, 0.6346], ["P", 0.5658, 0.7537, 0.7365], ["O", 0.2264, 0.3714, 0.8429], ["O", 0.4618, 0.9116, 0.789], ["P", 0.1483, 0.6605, 0.6298], ["N", 0.7235, 0.6422, 0.8027], ["P", 0.4444, 0.1329, 0.7219], ["O", 0.7262, 0.2178, 0.658], ["O", 0.6532, 0.9038, 0.7506], ["O", 0.29, 0.6656, 0.6174], ["O", 0.3766, 0.2073, 0.8484], ["N", 0.1781, 0.8465, 0.9642], ["P", 0.3275, 0.9931, 0.9532], ["Al", 0.0283, 0.671, 0.9485], ["N", 0.852, 0.6495, 0.9619], ["O", 0.7742, 0.7457, 0.9199], ["N", 0.5196, 0.5342, 0.6189], ["P", 0.2826, 0.3656, 0.688], ["O", 0.0335, 0.9809, 0.728], ["Al", 0.134, 0.8856, 0.7253], ["O", 0.5, 0.6745, 0.8022], ["N", 0.6399, 0.8509, 0.9628], ["N", 0.1381, 0.8002, 0.6186], ["O", 0.1869, 0.5345, 0.8122], ["P", 0.2927, 0.8397, 0.8504], ["O", 0.8054, 0.1385, 0.6187], ["O", 0.8807, 0.6771, 0.7578], ["O", 0.7477, 0.4225, 0.8138], ["Al", 0.8039, 0.894, 0.9413], ["O", 0.6729, 0.6918, 0.6614], ["O", 0.4837, 0.464, 0.9659], ["P", 0.1133, 0.4179, 0.8354], ["Al", 0.4, 0.3708, 0.8348], ["N", 0.8261, 0.6931, 0.6195], ["Al", 0.9105, 0.5506, 0.7391], ["N", 0.5695, 0.612, 0.7534], ["O", 0.6935, 0.359, 0.6161], ["O", 0.6492, 0.4749, 0.9229], ["N", 0.3128, 0.2805, 0.6633], ["O", 0.5479, 0.203, 0.6971], ["O", 0.8473, 0.1892, 0.9666], ["P", 0.6693, 0.6815, 0.6291], ["N", 0.6752, 0.8235, 0.6169], ["N", 0.4611, 0.82, 0.9179], ["O", 0.8786, 0.1585, 0.8691], ["Al", 0.3524, 0.8781, 0.9002], ["O", 0.3597, 0.6884, 0.9662], ["O", 0.8636, 0.9926, 0.6838], ["O", 0.1377, 0.1031, 0.7737], ["Al", 0.0223, 0.3092, 0.7279], ["P", 0.7346, 0.5401, 0.8302], ["Al", 0.1906, 0.9311, 0.7929], ["Al", 0.5566, 0.4473, 0.7285], ["O", 0.9477, 0.4722, 0.7716], ["N", 0.9799, 0.3162, 0.9144], ["N", 0.4447, 0.2546, 0.7418], ["O", 0.0345, 0.0103, 0.6159], ["O", 0.6306, 0.7531, 0.7083], ["N", 0.466, 0.9686, 0.9647], ["P", 0.659, 0.0738, 0.6392], ["Al", 0.0383, 0.584, 0.6895], ["O", 0.331, 0.1537, 0.6154], ["N", 0.1251, 0.2607, 0.7019], ["N", 0.4, 0.9881, 0.867], ["N", 0.0073, 0.5084, 0.6195], ["O", 0.5886, 0.4888, 0.8447], ["P", 0.7915, 0.6156, 0.9285], ["Al", 0.3708, 0.8502, 0.7549], ["O", 0.6253, 0.9563, 0.6613], ["O", 0.4994, 0.0356, 0.7383], ["O", 0.3191, 0.9925, 0.9211], ["O", 0.2956, 0.0203, 0.7095], ["Al", 0.0377, 0.0666, 0.6919], ["N", 0.1871, 0.7551, 0.8764], ["P", 0.8721, 0.304, 0.8536], ["O", 0.6985, 0.1812, 0.7791], ["Al", 0.0005, 0.3372, 0.9522], ["O", 0.4157, 0.441, 0.7081], ["O", 0.36, 0.1027, 0.7923], ["O", 0.9533, 0.9683, 0.9642], ["Al", 0.739, 0.3115, 0.6971], ["O", 0.8406, 0.0178, 0.9126], ["O", 0.0183, 0.5092, 0.9655], ["Al", 0.8313, 0.3917, 0.6392], ["P", 0.9028, 0.1681, 0.9016], ["O", 0.8064, 0.2249, 0.7205], ["O", 0.1418, 0.3768, 0.757], ["O", 0.1538, 0.3416, 0.9655], ["Al", 0.9967, 0.6096, 0.8769], ["O", 0.0296, 0.7118, 0.712], ["N", 0.4361, 0.4082, 0.795], ["O", 0.1598, 0.6686, 0.6621], ["O", 0.093, 0.9786, 0.6643], ["Al", 0.1314, 0.5083, 0.7743], ["Al", 0.5312, 0.3475, 0.9492], ["Al", 0.2037, 0.1328, 0.6397], ["O", 0.2311, 0.8612, 0.823], ["N", 0.9345, 0.6209, 0.9135], ["Al", 0.5225, 0.092, 0.7971], ["O", 0.8676, 0.4637, 0.674], ["Al", 0.3395, 0.2366, 0.7735], ["P", 0.4855, 0.8296, 0.9502], ["N", 0.3622, 0.1531, 0.9634], ["P", 0.9872, 0.0274, 0.7577], ["O", 0.9251, 0.1245, 0.7489], ["O", 0.0054, 0.8057, 0.8023], ["O", 0.5715, 0.1567, 0.8312], ["N", 0.524, 0.0252, 0.6198]]}, "definitions": "The barrier for holes is the channel's valence edge less the insulator's, and that for electrons is the insulator's conduction edge less the channel's. By our own rule, the glass's valence edge passes over one filled level for every 20 anions, which in oxides usually puts it 0.2 to 0.7 eV under the highest, and with nitrogen can put it further. Its conduction edge passes over up to as many empty levels that are spread over fewer than ten atoms.", "run_times": ["r²SCAN and HSE06 on the channel's crystal (8 atoms): 8 s on 16 vCPUs (Intel Xeon).", "melt, quench and vibrations of the glass with PET-MAD, 6 runs (119 atoms): 1,850 to 2,402 s each on 4 vCPUs (AMD EPYC).", "r²SCAN relaxation of the glass in the DFT code, with no result: 1,349 s on 16 vCPUs (Intel Xeon).", "r²SCAN relaxation of the glass in the DFT code, 5 runs (119 atoms): 199 to 255 s each on 16 vCPUs (AMD EPYC, Intel Xeon).", "levels of the glass in the DFT code, once with HSE06 and twice with dielectric-dependent PBE0, 5 runs (119 atoms): 127 to 495 s each on 16 vCPUs (AMD EPYC, Intel Xeon).", "melt and quench of the insulator on the channel with PET-MAD, 10 runs (298 atoms): 1,329 to 3,364 s each on 16 vCPUs (AMD EPYC).", "r²SCAN relaxation of the stack in the DFT code, 10 runs (394 atoms): 224 to 762 s each on 16 vCPUs (AMD EPYC, Intel Xeon)."]}